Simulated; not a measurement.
{"formula": "Sr4N2F5", "space_group": "Immm", "property": "magnetic moments under pressure", "method": {"name": "r²SCAN, from cells of slightly less and more volume with the shape and atoms relaxed, at 0 K", "program": "dft", "known_error": "In our tests of r²SCAN on three strongly magnetic metals, the net moment's fall with pressure was within 12% of the measured one in two of them, but three times too small in YFe₂, and in 29 crystals whose d ln m/d ln V was 1 or more, another meta-GGA found no magnetic order in half, and typically differed by a factor of two in the rest."}, "notes": ["The remaining notes are on the crystal's structure and ground state.", "Without a U, r²SCAN can turn an insulating oxide or halide with moments into a metal.", "r²SCAN can give a metal moments that are too large, or that the real one lacks, and can choose the wrong order."], "caution": "The crystal's structure or ground state is in some doubt; see the notes after the results.", "structure": {"cell": {"a": 3.741, "b": 6.854, "c": 14.886}, "sites": [["Sr", "4g", 0, 0.2577, 0], ["Sr", "4i", 0, 0, 0.2939], ["N", "4i", 0, 0, 0.4549], ["F", "2b", 0, 0.5, 0.5], ["F", "8l", 0, 0.2579, 0.1757]], "relaxed_in": "r²SCAN", "starting_structure": "a calculated one from the Alexandria database"}, "values": {"log_moment_slope_with_log_volume": 0.05, "hydrostatic_bulk_modulus_GPa": 63.1}, "ground_state": {"method": "r²SCAN", "program": "dft", "energy_above_hull_meV_per_atom": 107, "magnetic_order": "ferromagnetic", "kind_of_order_is_decided_in_this_method": false}, "notes_on_the_results": {"notes": ["With 2% less and more volume (steps of 0.02 in ln V), and the shape and atoms relaxed, in the same magnetic order, the pressure changes by +1.33 and −1.20 GPa, which is a bulk modulus of 63.1 GPa. Each 1% of volume changes a by 0.37%, b by 0.30% and c by 0.33%.", "The integral of the spin density's size, which is 0.10 μB per atom, changes by −0.09% when squeezed and by +0.10% when stretched, so d ln m/d ln V is 0.05. The net moment doesn't change.", "The remaining notes are on the crystal's structure and ground state.", "The magnetic order is undecided, since the lowest states are too close to rank with confidence."]}, "run_times": {"this_property": ["r²SCAN relaxation in a fixed cell, 8 runs (11 atoms, 540 k-points, spin-polarised): from 24 s to 71 s (both of those: 4 steps) on 16 vCPUs, summing to 5.9 min."]}}